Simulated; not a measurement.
{"step": "SiBr3I* → SiBr3* + I*", "face": "TiSi(210)", "about": "Part of a network of reactions for the thermal atomic layer deposition of TiSi on itself. The slab was cut from the crystal at rev-vdW-DF2's lattice (a = 6.520, b = 3.632, c = 4.994 Å), and is 8.2 Å thick, with its lowest 56% of atoms held and Si outermost. In rev-vdW-DF2 it had the lowest surface energy of 38 endings of 9 low-index faces that aren't polar, each in its smallest cell, at chemical potentials midway between those of the film's equilibria with its two neighbouring solids. In rev-vdW-DF2's tests of this slab with Cl, CO and an adatom, a finer k-mesh than the energies' moved an energy of adsorption by up to 0.005 eV (0.3%), a wider cell (where the site was the same) by 0.006 eV (0.4%), and more held layers by 0.03 eV (1.6%), where the percentages are of those energies' mean size.", "method": "Plane-wave PAW DFT in our DFT code. rev-vdW-DF2 made the structures and vibrations, from starts that learned potentials proposed, and r²SCAN+rVV10, optB88-vdW and RPBE are single points on those structures. optB88-vdW is close kin to rev-vdW-DF2, so their agreement shows little, and RPBE has no dispersion, so it binds large fragments too weakly. A star marks what is adsorbed. Each fragment is alone in its cell on a clean face, where a film that grows is crowded and rough. Energies are electronic, with no zero-point energy unless they say so. The slab is Ti32Si32, with its lowest 36 atoms held, in a cell of 0.97 nm² by 27.5 Å, with a dipole correction. Its k-mesh is 2×2 shifted for structures and 3×3 shifted for energies, which are extrapolated from a Gaussian smearing of 0.2 eV. Each energy had a search for lower electronic states. rev-vdW-DF2's also tested for a magnet, and the other methods have spin only where it found one. Wavenumbers are with the slab held still, so by the reduced mass the stretch of a bond to one of its atoms is too low, by up to about half where that atom is much the lighter. Reactants and products are each at their lowest found, and apart, from runs that aren't among those timed here. For a metal complex that any cycle doses, a whole silane, H2, O2, O3 and N2O, that is only among the forms in which it lands from the gas. Free molecules and solids were relaxed in rev-vdW-DF2 too, in cells and meshes of their own, and each method has one cutoff for them and the slab. Atoms count as bonded within 1.22 times the sum of their covalent radii plus 0.1 Å, and hollows of different stacking aren't told apart.", "search": "The learned potential PET-MAD began 18 scans and 40 guesses with the bonds half made, and refined the lowest, which it also tried at 24 other places. Another learned potential climbed from 32 copies of the lowest tops. DFT tried 4 of the lowest paths, and a lower one may exist. Moves between sites and conformers are taken to be faster than the step. One calculator jumped between all these structures, which is the likely cause of any warning on its trajectory's energy.", "known_errors": ["Against 15 barriers of small molecules on Ru, Rh, Ir and NiAl, derived from measurements (three are those of functionals that match molecular beams, one of them RPBE), the mean absolute error was 0.41 eV (46% of the mean size) in rev-vdW-DF2, 0.50 (55%) in r²SCAN+rVV10, 0.35 (39%) in optB88-vdW and 0.16 (18%) in RPBE. On average rev-vdW-DF2 put the 7 from the gas 0.56 eV (77%) too low, the 5 splittings on the surface 0.29 eV (31%) too low and the 3 recombinations 0.28 eV (22%) too high. In rev-vdW-DF2, 29 differences between them of over 0.2 eV (0.87 on average) were 58% off, and 86% had the right sign. So rev-vdW-DF2 missed our pass mark (0.2 eV and 25%, with differences under 50% off and 85% right in sign). RPBE met it. Trends between faces are barely tested. No measured case had a halogen, a precursor or a large ligand, or was on Mo or a silicide.", "A random 162 steps were searched again on PET-MAD alone, about three times as hard and from another seed. In rev-vdW-DF2 its top was over 0.1 eV lower (about 14% of a typical barrier) in 24, and that much higher in 11. Only 10 of the lower ones were converged saddles that lead to the products, and those were at most 0.5 eV lower.", "As a test of the program alone, VASP made r²SCAN+rVV10 single points on the same structures for 1099 steps of smaller fragments without spin. Its barriers differed from our DFT code's by a mean 0.004 eV (0.6% of their mean size), and by at most 0.03."], "outcome": "The top is a saddle that was converged on DFT's forces, with a negative curvature along its mode. DFT relaxations from its two sides gave the structures before and after it. Those could stop at 0.05 eV/Å, so either may be a shelf and no true minimum. It's the highest point of a path of several stages, not all of which DFT followed. The reactants are still whole on both sides of this saddle, so it only changes how they're bound. A further search went on from there towards the products, and its top lies 0.96 eV lower in rev-vdW-DF2.", "top_above_the_reactants_eV": {"rev-vdW-DF2": 0.11, "r²SCAN+rVV10": 0.23, "optB88-vdW": 0.13, "RPBE": 0.36, "range": "0.25 eV, 120% of their mean size (0.12 eV without RPBE)"}, "top_above_the_free_molecule_eV": {"rev-vdW-DF2": -0.86, "r²SCAN+rVV10": -0.71, "optB88-vdW": -0.94, "RPBE": 0.4, "range": "1.34 eV, 184% of their mean size (0.23 eV without RPBE)", "signs": "differ, but only by RPBE's"}, "reaction_energy_eV": {"rev-vdW-DF2": -1.96, "r²SCAN+rVV10": -1.85, "optB88-vdW": -1.9, "RPBE": -1.36, "range": "0.60 eV, 34% of their mean size (0.11 eV without RPBE)", "signs": "agree"}, "rates": {"about": "By transition-state theory, at kT/h over the highest in free energy of the top and the two sides, with no tunnelling, diffusion or count of equivalent paths. Where two fragments meet, a constant is per site, and is to be multiplied by both coverages. The adsorbate's atoms vibrate harmonically on a rigid slab, with imaginary modes and those under 50 cm⁻¹ raised to that, which understates the entropy of what is loosely bound.", "°C": [200, 300, 400], "forward": {"rev-vdW-DF2_zero_point_change_to_the_top_eV": -0.02, "rev-vdW-DF2_prefactor_over_the_top_at_300_°C_per_s": "3.8e+12", "log10_rate_constant_per_s": {"rev-vdW-DF2": [11.5, 11.7, 11.9], "r²SCAN+rVV10": [10.3, 10.7, 11.0], "optB88-vdW": [11.4, 11.6, 11.8], "RPBE": [8.8, 9.5, 10.0], "range": [2.7, 2.2, 1.9], "range_without_RPBE": [1.2, 1.0, 0.9]}}, "backward": {"rev-vdW-DF2_zero_point_change_to_the_top_eV": 0.01, "rev-vdW-DF2_prefactor_over_the_top_at_300_°C_per_s": "2.9e+12", "log10_rate_constant_per_s": {"rev-vdW-DF2": [-9.7, -5.9, -3.1], "r²SCAN+rVV10": [-9.7, -5.9, -3.1], "optB88-vdW": [-9.2, -5.4, -2.8], "RPBE": [-5.9, -2.7, -0.5], "range": [3.8, 3.2, 2.6], "range_without_RPBE": [0.5, 0.5, 0.3]}}, "from_the_gas": {"about": "Of an ideal gas that is trapped at every collision, and then either leaves or takes this step, on 15 sites a nm².", "collisions_per_site_and_s_at_10_Pa": [4100.0, 3700.0, 3400.0], "log10_chance_per_collision": {"rev-vdW-DF2": [0.0, 0.0, 0.0], "r²SCAN+rVV10": [0.0, 0.0, -0.1], "optB88-vdW": [0.0, 0.0, 0.0], "RPBE": [-9.4, -8.4, -7.7], "range": [9.4, 8.4, 7.7], "range_without_RPBE": [0.0, 0.0, 0.1]}}}, "in_rev-vdW-DF2": {"apart": {"SiBr3I*": "I to 1 Ti", "SiBr3*": "Br to 1 Ti (×2); Si to 1 Ti", "I*": "I to 2 Ti"}, "along_the_path": {"before": {"eV_against_the_top_on_the_structures_mesh": -0.06, "parting_Si2–I5_Å": 2.53, "bonded": "I to 1 Ti"}, "top": {"eV_against_the_top_on_the_structures_mesh": 0.0, "parting_Si2–I5_Å": 2.59, "bonded": "Br to 1 Ti; I to 1 Ti"}, "after": {"eV_against_the_top_on_the_structures_mesh": -1.06, "parting_Si2–I5_Å": 2.77, "bonded": "Br to 1 Ti (×2); Si to 1 Si; I to 1 Ti"}}, "at_the_top": {"bonds_to_the_slab_Å": {"Br1–Ti(s)": [2.93], "I5–Ti(s)": [2.9]}, "own_bonds_Å": {"Br1–Si2": 2.31, "Si2–Br3": 2.24, "Si2–Br4": 2.28, "Si2–I5": 2.59}, "bader_charge_e": -0.32, "bader_charges_e": {"Br1": -0.6, "Si2": 1.81, "Br3": -0.6, "Br4": -0.6, "I5": -0.32}, "work_function_eV": {"clean": 4.59, "with_it": 4.37}, "d_band_centre_of_the_bonded_atoms_when_clean_eV": 1.05, "largest_move_of_a_slab_atom_Å": 0.14, "wavenumbers_cm-1": "20i 25 30 35 42 49 66 75 85 93 111 126 335 384 428", "structure_Å": "Br1 0.00 0.00 2.11; Si2 -0.27 1.94 3.34; Br3 -0.07 1.62 5.54; Br4 -2.37 2.73 2.95; I5 1.74 3.37 2.56; Ti(s) 0.02 0.59 -0.76; Ti(s) 2.03 3.07 -0.31"}}, "notes": ["SiBr3I* is taken as it lands from the gas, with no full bond from its Si to the slab. A form with one may be much lower, and may be the one in which it lands on another face."], "doubts": ["Some of these results are doubtful; see the notes after them."], "notes_on_the_results": {"doubts": ["On PET-MAD the molecule broke as it landed in 12 of 112 tries, so it probably also has a faster way to split than this one."]}, "run_times": ["a search for a fragment's poses with the learned potential PET-MAD (69 atoms): 463 s on 16 vCPUs (Intel Xeon).", "a search for a step's saddles with the learned potential PET-MAD, 2 runs (69 atoms): 408 to 1,208 s each on 16 vCPUs (AMD EPYC, Intel Xeon).", "rev-vdW-DF2 search for a saddle and its ends in our DFT code, with the learned potential PET-MAD choosing the steps, 3 runs (69 atoms): 546 to 1,254 s each on 16 vCPUs (AMD EPYC, Intel Xeon).", "rev-vdW-DF2 relaxation of a slab in our DFT code (64 atoms): 52 s on 16 vCPUs (Intel Xeon).", "rev-vdW-DF2 single point on a slab in our DFT code, with a search for lower electronic states, 3 runs (64 to 69 atoms): 33 to 540 s each on 16 vCPUs (AMD EPYC, Intel Xeon).", "r²SCAN+rVV10 single point on a slab in our DFT code, with a search for lower electronic states, 2 runs (64 to 69 atoms): 89 to 289 s each on 16 vCPUs (AMD EPYC, Intel Xeon).", "optB88-vdW single point on a slab in our DFT code, with a search for lower electronic states, 2 runs (64 to 69 atoms): 43 to 44 s each on 16 vCPUs (AMD EPYC, Intel Xeon).", "RPBE single point on a slab in our DFT code, with a search for lower electronic states, 2 runs (64 to 69 atoms): 28 to 33 s each on 16 vCPUs (AMD EPYC).", "searches for saddles and their ends with a learned potential, and not DFT (69 atoms): 20 s on one shared H100.", "rev-vdW-DF2 force constants of an adsorbate by finite differences in our DFT code (69 atoms): 208 s on 16 vCPUs (AMD EPYC)."]}